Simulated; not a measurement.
{"formula": "Sr4SiAs4", "space_group": "P-43n", "property": "band gap", "method": {"name": "HSE06, without phonons or spin–orbit coupling, but for the values that name the coupling", "program": "dft", "known_error": "In our tests on 150 semiconductors to which it gave 1 to 4 eV, HSE06 missed the measured gap by 0.3 eV on average, and was up to about 1 eV too narrow in ionic ones."}, "notes": ["In our tests on 16 gaps under 4 eV, HSE06 with the coupling was 0.2 eV narrower than measured on average, and it can be 1 eV narrower in an ionic crystal."], "structure": {"cell": {"a": 12.713}, "sites": [["Sr", "8e", 0.1447, 0.1447, 0.1447], ["Sr", "24i", 0.0963, 0.3556, 0.8678], ["Si", "2a", 0, 0, 0], ["Si", "6c", 0.25, 0.5, 0], ["As", "8e", 0.3922, 0.3922, 0.3922], ["As", "24i", 0.1059, 0.3517, 0.6166]], "relaxed_in": "r²SCAN+rVV10", "starting_structure": "a calculated one from the Materials Project"}, "values": {"band_gap_eV": 1.73, "gap_type": "direct", "valence_top_at": "Γ", "conduction_bottom_at": "Γ", "least_direct_gap_eV": 1.73, "band_gap_with_spin_orbit_eV": 1.64}, "ground_state": {"method": "r²SCAN+rVV10", "program": "dft", "energy_above_hull_meV_per_atom": 0, "band_gap_eV": 1.41, "magnetic_order": "none"}, "notes_on_the_results": {"notes": ["The gap with spin–orbit coupling is HSE06's, less the 0.09 eV that the coupling takes from the gap in r²SCAN on this structure."]}, "run_times": {"this_property": ["HSE06 single point (72 atoms, 4 k-points): 43 s on 32 vCPUs (AMD EPYC).", "r²SCAN single point (72 atoms, 4 k-points): 34 s on 4 vCPUs (AMD EPYC).", "r²SCAN single point (72 atoms, 3×3×3 k-mesh): 30 s on 16 vCPUs (AMD EPYC).", "r²SCAN single point with band energies, 3 runs (72 atoms, 4 k-points): from 23 s (bands at 2 k-points) to 44 s (bands at 6 k-points) on 16 vCPUs (AMD EPYC), summing to 99 s.", "r²SCAN+SOC single point with band energies (72 atoms, 4 k-points, with a search for the band edges over many further k-points): 23 min on 16 vCPUs (AMD EPYC).", "Together these used 7.1 vCPU-hours.", "Of these, the runs added for a study of the band edges with spin–orbit coupling (methods run: r²SCAN, r²SCAN+SOC) used 6.7 vCPU-hours.", "A calculation may also rest on runs that weren't added for it."]}}